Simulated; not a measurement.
{"formula": "Y6Rh2AuTe3", "space_group": "C2/m", "property": "electric field gradients and quadrupole couplings", "method": {"name": "r²SCAN+rVV10", "program": "dft", "known_error": "These runs use's own PAW data, which differ from the ground state's."}, "notes": ["The gradients are for atoms at rest. Vzz is the tensor's principal value of largest size. A coupling is the size of eQVzz/h, for the isotope's tabulated quadrupole moment Q (Stone, IAEA, INDC(NDS)-0833, 2021). A site's number counts its element's sites in the structure's order.", "Spin–orbit coupling is left out, which can move the gradients at and beside Au and Te. In our tests it moved some heavy elements' by next to nothing, and Bi's in Bi₂Se₃ by over half."], "caution": "Some of these results are doubtful; see the notes after them.", "structure": {"cell": {"a": 7.168, "b": 12.381, "c": 7.596, "beta": 108.2}, "sites": [["Y", "4i", 0.2818, 0, 0.7917], ["Y", "8j", 0.247, 0.1754, 0.2134], ["Rh", "4g", 0, 0.332, 0], ["Au", "2a", 0, 0, 0], ["Te", "2d", 0, 0.5, 0.5], ["Te", "4h", 0, 0.161, 0.5]], "relaxed_in": "r²SCAN+rVV10", "starting_structure": "a calculated one from the Alexandria database"}, "values": {"sites": {"Y1": {"Vzz_1e21_V_per_m2": -3.49, "asymmetry": 0.15}, "Y2": {"Vzz_1e21_V_per_m2": -3.13, "asymmetry": 0.17}, "Rh": {"Vzz_1e21_V_per_m2": 2.81, "asymmetry": 0.12}, "Au": {"Vzz_1e21_V_per_m2": 15.0, "asymmetry": 0.03, "Vzz_axis": "at 52° to its shortest bond (to Y)", "isotope": "197Au", "quadrupole_coupling_size_MHz": 199, "highest_NQR_line_MHz": 99.4}, "Te1": {"Vzz_1e21_V_per_m2": 7.74, "asymmetry": 0.76}, "Te2": {"Vzz_1e21_V_per_m2": 7.58, "asymmetry": 0.38}}}, "ground_state": {"method": "r²SCAN+rVV10", "program": "dft", "energy_above_hull_meV_per_atom": 81, "magnetic_order": "none"}, "notes_on_the_results": {"notes": ["By Löwdin's projections in the DFT code, Au's d orbitals hold 9.61 electrons, and dxy + dx²−y² − (dxz + dyz)/2 − dz² is −0.02, with z along the axis of Vzz. These counts move charge from anions to cations, so they compare only between sites with like neighbours, and to about 0.03 electron. A positive imbalance makes Vzz more positive, but uneven p orbitals, which aren't counted, often outweigh it.", "The gradient at Au is less sure than the known error says. Those of linear gold(I) were 11 to 38% too small, and those of square-planar gold(III) up to 1.9 mm/s off, most of all where the measured one is near zero.", "At Y1, Y2, Rh, Te1 and Te2, a coarser mesh of k-points may change the gradient by up to a quarter, or by 0.04 × 10²¹ V/m² where it is small."]}, "run_times": {"this_property": ["r²SCAN+rVV10 single point with electric field gradients (12 atoms, 648 k-points): 47 s on 16 vCPUs (Intel Xeon).", "r²SCAN+rVV10 single point with electric field gradients on a coarser k-mesh as a check (12 atoms, 294 k-points): 57 s on 4 vCPUs (Intel Xeon).", "r²SCAN+rVV10 single point (12 atoms, 294 k-points): 15 s on 16 vCPUs (AMD EPYC).", "Together these used 20 vCPU-minutes."]}}